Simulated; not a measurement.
{"property": "core-level binding energies and their shifts (XPS)", "surface": "Si(100)-(2×1), with one H on each dimer atom", "species": "Hacac (acetylacetone (enol)), after a reaction on the surface. It has become C5H9O2 (with H from the slab, bonded to the surface's Si). Within the slab 1 Si–H bond opened.", "structure_from": "r²SCAN+rVV10 in our DFT code relaxed it, after a search with a learned potential. That search was for the whole adsorbate and met this product on the way, so other products may lie lower, and the barrier to it wasn't calculated. In that functional it lies at -1.13 eV from the clean slab and the free adsorbate.", "series": ["Core levels of the products of the adsorption of the β-diketones on Si(100)-(2×1), with one H on each dimer atom, changing the end groups", "Core levels of the products of the adsorption of Hacac on H-ended (100) faces, changing the semiconductor", "Core levels of the products of the adsorption of Hacac on H-ended Si, changing the face", "Core levels of the products of the adsorption of Hacac on the metals, nitrides and oxides that meet in selective deposition, changing the surface", "Core levels of the products of the adsorption of Hacac on Si(100), changing how the surface is ended"], "slab": "The slab was cut from the bulk crystal, with 7 atomic layers and an H-capped back. The lowest 2 layers and their H are held. Here its cell has 56 Si, 32 H, 5 C and 2 O in all, on 1.18 nm², which makes 0.85 of the added species per nm². This is the flat monohydride, whereas a wafer that was last cleaned in HF is rougher and richer in H.", "definition": "A binding energy is the energy that takes one electron out of that atom's core shell, with the other electrons relaxed and the nuclei held, as in the main line of an X-ray photoelectron spectrum (XPS). It counts from the clean face's vacuum level, with the substrate's own lines held where they are on the clean face, as spectra are aligned in practice. A measured spectrum counts from the sample's Fermi level, and so lies several eV lower, so it's the distances between the lines here, the substrate's included, that compare with one. A shift is this line less the other, so that a positive one is a higher binding energy. Its initial-state part is the change in the depth of the shell's Kohn–Sham level without a hole, and its final-state part is the rest, which is negative where the hole is better screened. Satellites, multiplets and vibrations are left out.", "method": "Plane-wave PAW DFT in VASP 6.6.1, in r²SCAN, HSE06 and PBEsol, all on that one structure, with a cutoff of 450 eV, real-space projectors, Gaussian smearing of 0.05 eV, a shifted 2×2 mesh, and the Coulomb kernel cut off across the vacuum. The PAW files are Si_GW, H, C and O. Each energy is the difference of two self-consistent total energies, with and without the hole (ΔSCF). The hole is spherical and has no spin, and the rest of the core is frozen. The runs have no spin. The electron leaves the slab. Our own classical correction turns the thin slab, with a hole in every cell, into a thick solid with one hole. It treats the hole as a charge in a layered dielectric (after Komsa and Pasquarello, Phys. Rev. Lett. 110, 095505, 2013), whose permittivity is the slab's own answer to a field in r²SCAN. With a hole the bands' fillings are held, with few or no empty bands, so VASP's warnings of too few bands and of their order are expected. The energy is minimised until a step gains under 3 meV, or for at most 16 steps (twice, if those still gain over 30), in PBEsol from the ground state's orbitals, and then in each other functional from the last one's. That aims at the state which grows out of the ground state, though where the hole pulls an empty level down, electrons can drift into it. HSE06 took one point of that mesh, plus r²SCAN's change from there to the whole mesh. Charges are Bader's, from critic2, and count the hole's own. They're only a rough guide to a shift, since a hole makes its atom's basin swell, and the border between two atoms of one element moves easily. So a species' gain of Bader electrons overstates what the hole draws from the slab, most of all where its atom is bonded to the surface. A bond here is a distance within about 0.4 Å of the sum of two covalent radii.", "scale": "The calculation gives only differences, so each functional is made to match one measured line of each element, which no shift depends on: O 1s at 539.9 eV in H2O gas (as given by Ozaki et al., 2016); C 1s at 290.84 eV in CH4 gas (as given by Wang and Chong, 2025); Si 2p3/2 at 107.1 eV in SiH4 gas (our estimate from the 107.3 eV that Ozaki et al., 2016 give for Si 2p, which we take for the doublet's centre).", "known_errors": "Our lab check was on bare and ended faces of Si, Ge, diamond and SiC, small organic molecules on Si and Ge, and bare III–V faces. r²SCAN missed 31 measured shifts between two lines of one element in one sample by 0.12 eV on average, or 25% of their mean size (HSE06 by 0.12 eV and PBEsol by 0.14 eV), and by 0.6 at most, and had the right sign in 24 of the 25 of 0.2 eV or more. It missed 6 distances between lines of unlike elements by 0.17 eV on average, or 0.06% (HSE06 by 0.16 eV and PBEsol by 0.24 eV), and by 0.3 at most. In a change of those from one species or surface to another it missed by 0.23 eV, or 25% of the changes' mean size. That met our own marks. On the molecules by which we chose the PAW files, r²SCAN's shifts differed on average from those of all-electron PySCF, whose whole core relaxes, by 0.03 eV for O (2%; 8 molecules; 0.05 eV in the final-state part alone), 0.05 eV for C (1%; 10 molecules; 0.03 eV in the final-state part alone) and 0.18 eV for Si (7%; 6 molecules; 0.11 eV in the final-state part alone). In tests on a few insulators and semiconductors, a line moved by 0.03 eV on average and 0.16 at most with the holes twice as far apart, at the same coverage (21 holes, in PBEsol); by 0.03 eV on average and 0.10 at most with a thicker slab (9 holes, in PBEsol); by 0.01 eV on average and 0.08 at most with a finer k-mesh (15 holes, in PBEsol); by 0.03 eV on average and 0.13 at most with a cutoff of 600 eV and exact projectors (9 holes, in r²SCAN). No shift of a surface species from a free molecule was checked against measurements, and such a one also has the error of the face's vacuum level. The lines are for this coverage, and include the field of the species in the other cells. In three PBEsol tests outside metals, a quarter of the coverage moved a line by 0.14 to 0.37 eV, or 14 to 27% of the species' change to the vacuum level. A line also depends on its structure: bonds 0.02 Å shorter moved one molecule's Hf 4f by 0.22 eV.", "substrate": {"about": "Its own lines are of a hole on one atom near the clean slab's middle, which is only 4 Å under its outermost atoms, moved by their initial-state shifts to the mean of that element's atoms there.", "binding_energy_eV": {"Si 2p3/2": {"r²SCAN": 103.85, "HSE06": 103.91, "PBEsol": 103.99}}, "standard_deviation_of_those_atoms'_levels_in_r²SCAN_eV": {"Si": 0.17}, "electronic_permittivity_in_the_slab's_middle_in_r²SCAN": 11.2, "change_of_the_vacuum_level_from_the_clean_face's_in_r²SCAN_eV": 0.08}, "lines": [{"line": "O 1s", "atom": "O1", "which_is": "O in C5H9O2, bonded to C, and to Si of the surface", "atoms_like_it_with_itself": 1, "bond_lengths_ang": {"C": [1.46], "surface Si": [1.66]}, "hydrogen_bonds": ["accepted from O, 1.82 Å from the H"], "height_over_the_clean_face's_outermost_heavy_atom_ang": 1.6, "binding_energy_eV": {"r²SCAN": 536.33, "HSE06": 536.28, "PBEsol": 536.41}, "shifts": [{"from": "free Hacac's O bonded to C", "eV": {"HSE06": -0.91, "PBEsol": -0.91}, "initial-state_part_in_r²SCAN_eV": 0.87, "final-state_part_in_r²SCAN_eV": -1.75}], "in_r²SCAN": {"bader_charge_without_and_with_the_hole_e": [-1.38, -0.82], "species'_gain_of_bader_electrons_with_the_hole": 0.2, "correction_for_the_hole's_images_already_included_eV": 2.74}}, {"line": "C 1s", "atom": "C2", "which_is": "C in C5H9O2, bonded to H, O and 2 C", "atoms_like_it_with_itself": 1, "bond_lengths_ang": {"H": [1.1], "O": [1.46], "C": [1.5, 1.52]}, "height_over_the_clean_face's_outermost_heavy_atom_ang": 1.8, "binding_energy_eV": {"r²SCAN": 290.96, "HSE06": 291.02, "PBEsol": 290.93}, "shifts": [{"from": "free Hacac's C bonded to O and 2 C (the one at 292.87 eV in r²SCAN, 1.25, 1.43 and 1.50 Å from its heavy neighbours)", "eV": {"r²SCAN": -1.91, "HSE06": -2.06, "PBEsol": -1.91}, "initial-state_part_in_r²SCAN_eV": -0.31, "final-state_part_in_r²SCAN_eV": -1.6}], "in_r²SCAN": {"bader_charge_without_and_with_the_hole_e": [0.46, -0.6], "species'_gain_of_bader_electrons_with_the_hole": 0.17, "correction_for_the_hole's_images_already_included_eV": 2.85}}, {"line": "O 1s", "atom": "O3", "which_is": "O in C5H9O2, bonded to H and C", "atoms_like_it_with_itself": 1, "bond_lengths_ang": {"H": [0.97], "C": [1.36]}, "hydrogen_bonds": ["donated to O, 1.82 Å from the H"], "height_over_the_clean_face's_outermost_heavy_atom_ang": 3.5, "binding_energy_eV": {"r²SCAN": 537.36, "HSE06": 537.3, "PBEsol": 537.33}, "shifts": [{"from": "free Hacac's O bonded to H and C", "eV": {"r²SCAN": -1.33, "HSE06": -1.36, "PBEsol": -1.39}, "initial-state_part_in_r²SCAN_eV": -0.26, "final-state_part_in_r²SCAN_eV": -1.07}], "in_r²SCAN": {"bader_charge_without_and_with_the_hole_e": [-1.25, -0.74], "species'_gain_of_bader_electrons_with_the_hole": 0.12, "correction_for_the_hole's_images_already_included_eV": 3.08}}, {"line": "C 1s", "atom": "C4", "which_is": "C in C5H9O2, bonded to 2 C and O", "atoms_like_it_with_itself": 1, "bond_lengths_ang": {"C": [1.34, 1.49], "O": [1.36]}, "height_over_the_clean_face's_outermost_heavy_atom_ang": 3.2, "binding_energy_eV": {"r²SCAN": 290.66, "HSE06": 290.71, "PBEsol": 290.65}, "shifts": [{"from": "free Hacac's C bonded to O and 2 C (the one at 292.87 eV in r²SCAN, 1.31, 1.38 and 1.49 Å from its heavy neighbours)", "eV": {"r²SCAN": -2.21, "HSE06": -2.3, "PBEsol": -2.21}, "initial-state_part_in_r²SCAN_eV": -0.83, "final-state_part_in_r²SCAN_eV": -1.38}], "in_r²SCAN": {"bader_charge_without_and_with_the_hole_e": [0.48, -0.6], "species'_gain_of_bader_electrons_with_the_hole": 0.12, "correction_for_the_hole's_images_already_included_eV": 3.03}}, {"line": "C 1s", "atom": "C5", "which_is": "C in C5H9O2, bonded to H and 2 C", "atoms_like_it_with_itself": 1, "bond_lengths_ang": {"H": [1.08], "C": [1.34, 1.5]}, "height_over_the_clean_face's_outermost_heavy_atom_ang": 2.4, "binding_energy_eV": {"r²SCAN": 288.33, "HSE06": 288.36, "PBEsol": 288.41}, "shifts": [{"from": "free Hacac's C bonded to H and 2 C", "eV": {"r²SCAN": -1.81, "HSE06": -1.8, "PBEsol": -1.83}, "initial-state_part_in_r²SCAN_eV": -0.26, "final-state_part_in_r²SCAN_eV": -1.55}], "in_r²SCAN": {"bader_charge_without_and_with_the_hole_e": [-0.04, -1.25], "species'_gain_of_bader_electrons_with_the_hole": 0.12, "correction_for_the_hole's_images_already_included_eV": 3.01}}, {"line": "C 1s", "atom": "C6", "which_is": "C in C5H9O2, bonded to 3 H and C", "atoms_like_it_with_itself": 2, "bond_lengths_ang": {"H": [1.09, 1.09, 1.09], "C": [1.52]}, "height_over_the_clean_face's_outermost_heavy_atom_ang": 2.8, "binding_energy_eV": {"r²SCAN": 289.22, "HSE06": 289.22, "PBEsol": 289.21}, "shifts": [{"from": "free Hacac's C bonded to 3 H and C (the one at 290.88 eV in r²SCAN, 1.50 Å from its heavy neighbour)", "eV": {"r²SCAN": -1.66, "HSE06": -1.72, "PBEsol": -1.67}, "initial-state_part_in_r²SCAN_eV": -0.16, "final-state_part_in_r²SCAN_eV": -1.5}], "in_r²SCAN": {"bader_charge_without_and_with_the_hole_e": [0.05, -1.09], "species'_gain_of_bader_electrons_with_the_hole": 0.11, "correction_for_the_hole's_images_already_included_eV": 3.01}}, {"line": "Si 2p3/2", "atom": "Si7", "which_is": "surface Si bonded to 3 Si, and to O of the species", "atoms_like_it_with_itself": 1, "bond_lengths_ang": {"Si": [2.36, 2.36, 2.4], "species O": [1.66]}, "height_over_the_clean_face's_outermost_heavy_atom_ang": 0.0, "binding_energy_eV": {"r²SCAN": 104.74, "HSE06": 104.81, "PBEsol": 104.79}, "shifts": [{"from": "the substrate's own line", "eV": {"r²SCAN": 0.89, "HSE06": 0.9, "PBEsol": 0.8}, "initial-state_part_in_r²SCAN_eV": 0.54, "final-state_part_in_r²SCAN_eV": 0.35}], "in_r²SCAN": {"bader_charge_without_and_with_the_hole_e": [0.85, -0.26], "correction_for_the_hole's_images_already_included_eV": 2.46}}], "agreement_of_the_functionals": {"shifts_whose_sign_they_agree_on": 7, "shifts_whose_sign_they_disagree_on": 0, "their_mean_span": "0.08 eV, or 5% of the shifts' mean size"}, "clean_face's_top_atoms'_binding_energies_in_r²SCAN_eV": ["Si bonded to H and 3 Si, 0.0 Å deep: 104.12", "Si bonded to 4 Si, 1.2 Å deep: 103.87"], "structure": {"about": "In Å, with z along the outward normal. The atoms with lines are numbered, and the rest of the species and the slab's nearest atoms follow.", "cell_ang": [[10.872, 0.0, 0.0], [0.0, 10.872, 0.0], [0.0, 0.0, 24.0]], "atoms": ["O1 0.00 0.00 0.00", "C2 -0.99 1.04 0.26", "O3 1.51 1.17 1.87", "C4 0.78 2.27 1.59", "C5 -0.33 2.26 0.83", "C6 -2.04 0.45 1.18", "Si7 0.40 -0.34 -1.58", "H -1.46 1.30 -0.70", "C 1.33 3.49 2.24", "H -1.58 0.13 2.11", "H -2.52 -0.41 0.70", "H -2.80 1.20 1.40", "H -0.85 3.20 0.67", "H 2.37 3.64 1.93", "H 0.75 4.37 1.99", "H 1.34 3.36 3.32", "H 1.15 0.44 1.33", "H 2.76 2.81 -0.19", "Si 1.30 1.48 -2.78", "Si -1.41 -1.23 -2.80", "H -3.06 3.10 -0.18", "Si 2.10 -2.04 -1.58", "H -2.73 -2.67 -0.19", "H -0.26 -5.10 -0.18", "Si -3.39 3.45 -1.59", "H 2.47 -2.40 -0.18", "H -5.69 0.33 -0.19", "Si -2.34 -3.03 -1.59", "Si -0.13 -2.52 -4.29", "Si 2.58 0.20 -4.28", "Si -4.29 1.63 -2.80"]}, "run_times": ["the ground state of a slab in VASP, in PBEsol and then r²SCAN, with its answer to a field (95 atoms): 359 s on 16 vCPUs (AMD EPYC).", "the ground state of a slab in VASP, in PBEsol and then r²SCAN and then HSE06 (95 atoms): 441 s on 16 vCPUs (Intel Xeon).", "a core hole of a slab in VASP, in PBEsol and then r²SCAN, 7 runs (95 atoms): 179 to 305 s each on 16 vCPUs (AMD EPYC, Intel Xeon).", "a core hole of a slab in VASP, in PBEsol and then r²SCAN and then HSE06, 7 runs (95 atoms): 342 to 472 s each on 16 vCPUs (AMD EPYC, Intel Xeon)."]}